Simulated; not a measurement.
{"formula": "ThN", "space_group": "Fm-3m", "property": "relaxed structure and ground state", "method": {"name": "vdW-DF-cx", "program": "VASP 6.6.1", "in_general": "The crystal is relaxed with density functional theory in VASP, a plane-wave PAW code, using vdW-DF-cx, a nonlocal van der Waals functional, with spin. DFT starts from a learned potential's guess (PET-MAD or PET-OMat) where that lies near the starting structure, and from the starting structure too where the guess goes far. A few collinear magnetic orders are tried wherever a moment survives, and the relaxation keeps the starting symmetry unless such an order lowers it. All this is at 0 K, for perfectly ordered crystals, without zero-point energy, spin–orbit coupling or a Hubbard U. VASP gives the energies, forces and stresses, and our own optimiser moves the atoms and the cell, with the stress corrected for the finite cutoff."}, "notes": ["Thorium has no stable isotope, so this crystal is radioactive."], "values": {"volume_Å3_per_atom": 16.96, "density_g_per_cm3": 12.05, "formation_energy_eV_per_atom": -1.738, "band_gap_eV": 0.0, "magnetic_order": "none"}, "structure": {"cell": {"a": 5.138}, "sites": [["Th", "4a", 0, 0, 0], ["N", "4b", 0.5, 0.5, 0.5]], "relaxed_in": "vdW-DF-cx", "starting_structure": "a measured one from the Crystallography Open Database", "before_relaxation": {"space_group": "Fm-3m", "cell": {"a": 5.15}, "sites": [["Th", "4a", 0, 0, 0], ["N", "4b", 0.5, 0.5, 0.5]]}}, "measured": ["Measured at an unlisted temperature: a = 5.150 Å (Holleck and Smailos, Journal of Nuclear Materials 91, 237, 1980; COD 1538279). The relaxed volume is 0.7% smaller."], "notes_on_the_results": {"notes": ["Relaxed ThN: space group Fm-3m, 2 atoms in the primitive cell, 16.96 Å³ per atom, 12.05 g/cm³", "Neighbours: Th has 6 N at 2.57 Å and 12 Th at 3.63 Å [ThN₆ octahedron]. N has 6 Th at 2.57 Å.", "Formation energy: −1.738 eV per atom, from fcc Th (space group Fm-3m) and N₂ molecules.", "Magnetism: no moments. No lower state came from starting with parallel spins. The first, coarse run had moments, which died in the relaxation.", "Band gap (vdW-DF-cx): none, so it is a metal. The density of states at the Fermi level, averaged over about 0.1 eV, is 0.51 per eV per atom."]}, "run_times": {"this_calculation": ["VASP, vdW-DF-cx single point, 3 runs (2 atoms, light settings): from 10 s (11×11×11 k-mesh) to 24 s (11×11×11 k-mesh, spin-polarised) on 16 vCPUs (AMD EPYC), summing to 47 s.", "The learned potential PET-OMat, finite-difference Hessian to precondition DFT's relaxation, 3 runs (2 atoms): 8 s each on 4 vCPUs (Intel Xeon), summing to 24 s.", "VASP, vdW-DF-cx relaxation, 3 runs (2 atoms, 3 steps): from 44 s (15×15×15 k-mesh) to 60 s (11×11×11 k-mesh, spin-polarised) on 16 vCPUs (AMD EPYC), summing to 2.7 min.", "VASP, vdW-DF-cx single point with band energies (2 atoms, 11×11×11 k-mesh, bands at 132 k-points): 24 s on 16 vCPUs (AMD EPYC).", "Together these used 64 vCPU-minutes."]}}